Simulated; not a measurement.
{"formula": "SrSiO3", "space_group": "Pm-3m", "property": "point defect", "of": {"defect": "Cl on O's site"}, "method": {"name": "HSE06 supercell at one k-point, with the atoms held where r²SCAN left them after a search in PBEsol, and corrected for its size", "program": "VASP 6.6.1, with our DFT code for the band gap and the permittivities, and pydefect 0.10.1 for the correction"}, "notes": ["Charges from +1 to −1 were calculated, in a supercell of 80 atoms whose images lie 10.3 Å apart. There, at one mean-value k-point, away from Γ, VASP relaxed seven defect structures with PBEsol, and then, with r²SCAN, the best at each charge that the defect held. A relaxation stops, often at its first step in the second functional, once it is predicted to gain under 4 meV more in the first or 8 meV in the second, and that gain is counted. One that runs out of steps may have up to 50 meV left. The size correction (after Kumagai and Oba) uses a static permittivity of 21.", "Only the nearest neighbours are listed, so longer bonds may be left out.", "The remaining notes are on the crystal's structure and ground state.", "The gap in r²SCAN is typically 20 to 30% too narrow, by our tests."], "caution": "Some of these results are doubtful; see the notes after them.", "values": {"host_band_gap_eV": 4.71, "stable_charges": [1, 0], "transition_levels": [{"charges": "+1/0", "above_valence_band_eV": 4.7, "below_conduction_band_eV": 0.01, "kind": "shallow donor"}]}, "structure": {"cell": {"a": 3.658}, "sites": [["Sr", "1a", 0, 0, 0], ["Si", "1b", 0.5, 0.5, 0.5], ["O", "3c", 0, 0.5, 0.5]], "relaxed_in": "r²SCAN", "starting_structure": "a calculated one from the Materials Project"}, "ground_state": {"method": "r²SCAN", "program": "our DFT code", "energy_above_hull_meV_per_atom": 278, "magnetic_order": "none"}, "notes_on_the_results": {"notes": ["VASP then ran HSE06 on two of the defect's structures and on the perfect cell, with the atoms held. Those are the states that were stable in r²SCAN or might become so, and the hybrid hasn't tested any other charge. The valence-band top is the perfect cell's highest level, moved by r²SCAN's step from its k-point to the true top, and the gap of 4.7 eV is HSE06's by our DFT code.", "As the Fermi level rises through the gap, the defect's charge goes from +1 to 0. (+1/0) is shallow: no deeper state of its electron was found, and a hydrogen-like model with a calculated band mass of 0.34 free-electron masses binds it by roughly 0.011 eV. No negative state was found to be stable in the gap.", "Counting from the valence-band top, the study from r²SCAN's energies, in the same gap, has (+1/0) shallow, about 0.011 eV from the conduction-band bottom by a hydrogen-like model.", "At a charge of +1, it has 2 Si at 2.14 Å and 4 Sr at 2.68 Å, where O had 2 Si at 1.83 Å and 4 Sr at 2.59 Å.", "At a charge of −1 the extra electrons spread widely from each of the search's usual starting structures that settled in PBEsol, whose conduction band lies too low. So two distorted starting structures were relaxed again at a k-point where that band lies 0.96 eV higher. None gave a settled structure with those electrons localised in the gap. A DX centre isn't ruled out.", "A shallow level's depth isn't the hybrid's own, since the model takes its mass and permittivity from the study in r²SCAN. HSE06 often makes so wide a gap too narrow, by a few tenths of an eV or, in the widest, by over 2 eV, so levels may lie further from one edge or both than is given, and one just inside the true gap may be missed.", "The remaining notes are on the crystal's structure and ground state.", "The crystal lies 278 meV per atom above another structure of this formula, a measured one (COD 2006166) in space group C2/c."], "on_the_method": {"known_error": "Twenty donors' levels were 0.13 eV from measured ones on average, but the eight deeper than 0.1 eV were 0.3 off and the worst 1.2."}}, "run_times": {"this_property": ["Our DFT code, r²SCAN single point (5 atoms, 256 k-points): 5 s on 4 vCPUs (Intel Xeon Platinum 8259CL).", "Our DFT code, HSE06 single point with band energies (5 atoms, 5×5×5 k-mesh, bands at 1 k-point): 6 s on 16 vCPUs (AMD EPYC).", "Our DFT code, r²SCAN single point with band energies (5 atoms, 500 k-points, bands at 4 k-points): 5 s on 4 vCPUs (AMD EPYC).", "Our DFT code, r²SCAN DFPT Γ-point phonons, permittivity and Born charges with their ground state (5 atoms, 256 k-points, further k-points of its own for the field's response): 11 s on 4 vCPUs (AMD EPYC).", "pydefect, finite-size charge corrections, 9 runs: 2 s each on 4 vCPUs (Intel Xeon), summing to 18 s.", "Its runs, timed or not, include those on the perfect crystal, and the semilocal search for the defect's structures."]}}